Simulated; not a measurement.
{"material": "amorphous Ti₀.₆Be₀.₄O₁.₁₆N₀.₂₉ on 4H-SiC", "family": "amorphous insulators on GaN and silicon carbide", "design": {"channel": "4H-SiC", "host": "Ti", "guest": "Be", "share": 0.4, "nitrogen": 0.2}, "what": "one periodic stack of amorphous Ti₀.₆Be₀.₄O₁.₁₆N₀.₂₉ and 4H-SiC(0001), with two interfaces", "formula": "Be18Ti27C120H24N16O60Si120", "method": "Quenched from the melt with the learned potential PET-MAD, and partly relaxed in r²SCAN with the channel's inner planes held. The barriers use this stack's line-up, HSE06 edges for the channel, and dielectric-dependent PBE0 edges for the vibrating glass. The channel is two mirrored halves, whose backs are capped with hydrogen and face each other across a gap.", "check_against_measurements": {"summary": "Barriers for holes were compared with 18 photoemission values from three groups, mostly of simple oxides on GaN. A change of insulator within one group's values was 0.63 eV off, against 1.03 eV for predicting no change, but among the metal oxides alone it was hardly better than predicting no change. Barriers for electrons failed the same check (1.6 eV off, no better than no change), and oxynitrides, the interface's own dipole and the other properties are unchecked.", "properties": {"barrier for holes": {"bar": "missed, with an error in a change of 0.63 eV, where 0.5 was allowed and predicting no change gives 1.03", "least_change_taken_as_resolved": "0.65 eV"}}, "failed": {"barrier for electrons": "an error in a change of 1.63 eV, against a bar of 0.50 and 1.60 for predicting no change"}}, "known_limit": "Against 12 measured cases on GaN and SiC, ten of this method's conduction edges were within about 0.8 eV, as often high as low. MgO's was about 3 eV too low, and that of an oxide of Al and Ti 1.5 eV too high. So a change in the barrier for electrons between insulators was no better than predicting none.", "caveats": ["By our own rule, a cell is partly crystallised if its cations' strongest Bragg peak is over half a perfect crystal's. Glassy ones have 0.15 to 0.4 of it, and some lie between.", "The hybrid's gaps of these glasses can miss those of real films by about 2 eV either way. Silica's is 9.9 eV against a measured 8.9 (Afanas'ev and Stesmans, 2000), and MgO's barriers on GaN are 2.3 eV for holes and 0.1 for electrons, against a measured 1.2 and 2.8 (Supardan and colleagues, 2019)."], "quench_ps": 14.1, "partly_crystallised": false, "strongest_bragg_peak_of_the_cations": 0.229, "barriers_ev": {"electrons": -0.63, "holes": 1.196}, "r2scan_gap_at_one_k_point_ev": 1.782, "largest_force_left_ev_angstrom": 0.088, "structure_from_learned_potential": {"lattice_angstrom": [[9.228, 5.328, 0.0], [-9.228, 5.328, 0.0], [0.0, 0.0, 43.853]], "sites_fractional": [["Si", 0.0031, 0.5034, 0.6255], ["Si", 0.1674, 0.8338, 0.6252], ["Si", 0.0024, 0.0005, 0.6244], ["Si", 0.1687, 0.3337, 0.6246], ["Si", 0.3334, 0.6672, 0.6241], ["Si", 0.334, 0.1673, 0.6243], ["Si", 0.5027, 0.4992, 0.6235], ["Si", 0.6659, 0.8332, 0.6248], ["Si", 0.5017, 0.0023, 0.6262], ["Si", 0.6655, 0.3297, 0.6262], ["Si", 0.8328, 0.669, 0.6248], ["Si", 0.8358, 0.1677, 0.6262], ["C", 0.1681, 0.6683, 0.6102], ["C", 0.3347, 0.0008, 0.6107], ["C", 0.1675, 0.1676, 0.6101], ["C", 0.335, 0.5007, 0.6105], ["C", 0.5002, 0.835, 0.6107], ["C", 0.5015, 0.3325, 0.6101], ["C", 0.6666, 0.6676, 0.6098], ["C", 0.8345, 0.0, 0.6112], ["C", 0.6687, 0.1666, 0.6111], ["C", 0.8326, 0.4996, 0.6121], ["C", 0.0005, 0.8333, 0.6103], ["C", 0.0021, 0.3352, 0.6113], ["Si", 0.1668, 0.6671, 0.5675], ["Si", 0.3337, 0.0001, 0.5678], ["Si", 0.1667, 0.1668, 0.5673], ["Si", 0.3334, 0.5001, 0.5674], ["Si", 0.4999, 0.8339, 0.5677], ["Si", 0.5005, 0.3329, 0.5674], ["Si", 0.6667, 0.667, 0.5672], ["Si", 0.8333, 1.0, 0.5679], ["Si", 0.6668, 0.1666, 0.568], ["Si", 0.833, 0.4996, 0.5682], ["Si", 0.0001, 0.8332, 0.5675], ["Si", 0.0002, 0.3336, 0.568], ["C", 0.1667, 0.5, 0.5533], ["C", 0.3333, 0.8333, 0.5533], ["C", 0.1667, 1.0, 0.5533], ["C", 0.3333, 0.3333, 0.5533], ["C", 0.5, 0.6667, 0.5533], ["C", 0.5, 0.1667, 0.5533], ["C", 0.6667, 0.5, 0.5533], ["C", 0.8333, 0.8333, 0.5533], ["C", 0.6667, 1.0, 0.5533], ["C", 0.8333, 0.3333, 0.5533], ["C", 0.0, 0.6667, 0.5533], ["C", 0.0, 0.1667, 0.5533], ["Si", 0.1667, 0.5, 0.5101], ["Si", 0.3333, 0.8333, 0.5101], ["Si", 0.1667, 1.0, 0.5101], ["Si", 0.3333, 0.3333, 0.5101], ["Si", 0.5, 0.6667, 0.5101], ["Si", 0.5, 0.1667, 0.5101], ["Si", 0.6667, 0.5, 0.5101], ["Si", 0.8333, 0.8333, 0.5101], ["Si", 0.6667, 1.0, 0.5101], ["Si", 0.8333, 0.3333, 0.5101], ["Si", 0.0, 0.6667, 0.5101], ["Si", 0.0, 0.1667, 0.5101], ["C", 0.1667, 0.6667, 0.4957], ["C", 0.3333, 0.0, 0.4957], ["C", 0.1667, 0.1667, 0.4957], ["C", 0.3333, 0.5, 0.4957], ["C", 0.5, 0.8333, 0.4957], ["C", 0.5, 0.3333, 0.4957], ["C", 0.6667, 0.6667, 0.4957], ["C", 0.8333, 0.0, 0.4957], ["C", 0.6667, 0.1667, 0.4957], ["C", 0.8333, 0.5, 0.4957], ["C", 0.0, 0.8333, 0.4957], ["C", 0.0, 0.3333, 0.4957], ["Si", 0.1667, 0.6667, 0.4527], ["Si", 0.3333, 0.0, 0.4527], ["Si", 0.1667, 0.1667, 0.4527], ["Si", 0.3333, 0.5, 0.4527], ["Si", 0.5, 0.8333, 0.4527], ["Si", 0.5, 0.3333, 0.4527], ["Si", 0.6667, 0.6667, 0.4527], ["Si", 0.8333, 0.0, 0.4527], ["Si", 0.6667, 0.1667, 0.4527], ["Si", 0.8333, 0.5, 0.4527], ["Si", 0.0, 0.8333, 0.4527], ["Si", 0.0, 0.3333, 0.4527], ["C", 1.0, 0.5, 0.4384], ["C", 0.1667, 0.8333, 0.4384], ["C", 0.0, 0.0, 0.4384], ["C", 0.1667, 0.3333, 0.4384], ["C", 0.3333, 0.6667, 0.4384], ["C", 0.3333, 0.1667, 0.4384], ["C", 0.5, 0.5, 0.4384], ["C", 0.6667, 0.8333, 0.4384], ["C", 0.5, 1.0, 0.4384], ["C", 0.6667, 0.3333, 0.4384], ["C", 0.8333, 0.6667, 0.4384], ["C", 0.8333, 0.1667, 0.4384], ["Si", 1.0, 0.5, 0.3952], ["Si", 0.1667, 0.8333, 0.3952], ["Si", 0.0, 0.0, 0.3952], ["Si", 0.1667, 0.3333, 0.3952], ["Si", 0.3333, 0.6667, 0.3952], ["Si", 0.3333, 0.1667, 0.3952], ["Si", 0.5, 0.5, 0.3952], ["Si", 0.6667, 0.8333, 0.3952], ["Si", 0.5, 1.0, 0.3952], ["Si", 0.6667, 0.3333, 0.3952], ["Si", 0.8333, 0.6667, 0.3952], ["Si", 0.8333, 0.1667, 0.3952], ["C", 0.1667, 0.6667, 0.3809], ["C", 0.3333, 0.0, 0.3809], ["C", 0.1667, 0.1667, 0.3809], ["C", 0.3333, 0.5, 0.3809], ["C", 0.5, 0.8333, 0.3809], ["C", 0.5, 0.3333, 0.3809], ["C", 0.6667, 0.6667, 0.3809], ["C", 0.8333, 0.0, 0.3809], ["C", 0.6667, 0.1667, 0.3809], ["C", 0.8333, 0.5, 0.3809], ["C", 0.0, 0.8333, 0.3809], ["C", 0.0, 0.3333, 0.3809], ["H", 0.1667, 0.6667, 0.3565], ["H", 0.3333, 0.0, 0.3565], ["H", 0.1667, 0.1667, 0.3565], ["H", 0.3333, 0.5, 0.3565], ["H", 0.5, 0.8333, 0.3565], ["H", 0.5, 0.3333, 0.3565], ["H", 0.6667, 0.6667, 0.3565], ["H", 0.8333, 0.0, 0.3565], ["H", 0.6667, 0.1667, 0.3565], ["H", 0.8333, 0.5, 0.3565], ["H", 0.0, 0.8333, 0.3565], ["H", 0.0, 0.3333, 0.3565], ["Si", 0.9992, 0.5009, 0.9989], ["Si", 0.1673, 0.8394, 0.9993], ["Si", 0.9956, 0.9998, 0.9999], ["Si", 0.1659, 0.3351, 0.998], ["Si", 0.3338, 0.6694, 0.9988], ["Si", 0.332, 0.1703, 0.999], ["Si", 0.4963, 0.5005, 0.0], ["Si", 0.6637, 0.8327, 0.9996], ["Si", 0.5021, 0.0084, 0.9987], ["Si", 0.6658, 0.3327, 0.0015], ["Si", 0.8294, 0.6636, 0.0025], ["Si", 0.8295, 0.1641, 0.0003], ["C", 0.1673, 0.6703, 0.0127], ["C", 0.333, 0.0035, 0.0136], ["C", 0.1641, 0.1675, 0.0134], ["C", 0.3306, 0.5013, 0.0142], ["C", 0.4994, 0.8374, 0.0132], ["C", 0.499, 0.335, 0.0139], ["C", 0.6635, 0.6667, 0.0142], ["C", 0.8297, 0.9986, 0.0145], ["C", 0.667, 0.1682, 0.0152], ["C", 0.832, 0.4995, 0.0157], ["C", 0.9983, 0.8332, 0.0141], ["C", 0.9989, 0.3326, 0.0129], ["Si", 0.1671, 0.6675, 0.0567], ["Si", 0.3333, 0.0006, 0.057], ["Si", 0.1662, 0.1671, 0.0568], ["Si", 0.3324, 0.5, 0.0571], ["Si", 0.4999, 0.8343, 0.0568], ["Si", 0.4995, 0.3336, 0.0573], ["Si", 0.6657, 0.6666, 0.0576], ["Si", 0.8325, 0.9998, 0.0575], ["Si", 0.6667, 0.1666, 0.0578], ["Si", 0.8333, 0.4997, 0.058], ["Si", 0.0003, 0.8335, 0.0575], ["Si", 0.0001, 0.3331, 0.0567], ["C", 0.1667, 0.5, 0.0716], ["C", 0.3333, 0.8333, 0.0716], ["C", 0.1667, 1.0, 0.0716], ["C", 0.3333, 0.3333, 0.0716], ["C", 0.5, 0.6667, 0.0716], ["C", 0.5, 0.1667, 0.0716], ["C", 0.6667, 0.5, 0.0716], ["C", 0.8333, 0.8333, 0.0716], ["C", 0.6667, 1.0, 0.0716], ["C", 0.8333, 0.3333, 0.0716], ["C", 0.0, 0.6667, 0.0716], ["C", 0.0, 0.1667, 0.0716], ["Si", 0.1667, 0.5, 0.1148], ["Si", 0.3333, 0.8333, 0.1148], ["Si", 0.1667, 1.0, 0.1148], ["Si", 0.3333, 0.3333, 0.1148], ["Si", 0.5, 0.6667, 0.1148], ["Si", 0.5, 0.1667, 0.1148], ["Si", 0.6667, 0.5, 0.1148], ["Si", 0.8333, 0.8333, 0.1148], ["Si", 0.6667, 1.0, 0.1148], ["Si", 0.8333, 0.3333, 0.1148], ["Si", 0.0, 0.6667, 0.1148], ["Si", 0.0, 0.1667, 0.1148], ["C", 0.1667, 0.6667, 0.1292], ["C", 0.3333, 0.0, 0.1292], ["C", 0.1667, 0.1667, 0.1292], ["C", 0.3333, 0.5, 0.1292], ["C", 0.5, 0.8333, 0.1292], ["C", 0.5, 0.3333, 0.1292], ["C", 0.6667, 0.6667, 0.1292], ["C", 0.8333, 0.0, 0.1292], ["C", 0.6667, 0.1667, 0.1292], ["C", 0.8333, 0.5, 0.1292], ["C", 0.0, 0.8333, 0.1292], ["C", 0.0, 0.3333, 0.1292], ["Si", 0.1667, 0.6667, 0.1723], ["Si", 0.3333, 0.0, 0.1723], ["Si", 0.1667, 0.1667, 0.1723], ["Si", 0.3333, 0.5, 0.1723], ["Si", 0.5, 0.8333, 0.1723], ["Si", 0.5, 0.3333, 0.1723], ["Si", 0.6667, 0.6667, 0.1723], ["Si", 0.8333, 0.0, 0.1723], ["Si", 0.6667, 0.1667, 0.1723], ["Si", 0.8333, 0.5, 0.1723], ["Si", 0.0, 0.8333, 0.1723], ["Si", 0.0, 0.3333, 0.1723], ["C", 1.0, 0.5, 0.1865], ["C", 0.1667, 0.8333, 0.1865], ["C", 0.0, 0.0, 0.1865], ["C", 0.1667, 0.3333, 0.1865], ["C", 0.3333, 0.6667, 0.1865], ["C", 0.3333, 0.1667, 0.1865], ["C", 0.5, 0.5, 0.1865], ["C", 0.6667, 0.8333, 0.1865], ["C", 0.5, 1.0, 0.1865], ["C", 0.6667, 0.3333, 0.1865], ["C", 0.8333, 0.6667, 0.1865], ["C", 0.8333, 0.1667, 0.1865], ["Si", 1.0, 0.5, 0.2297], ["Si", 0.1667, 0.8333, 0.2297], ["Si", 0.0, 0.0, 0.2297], ["Si", 0.1667, 0.3333, 0.2297], ["Si", 0.3333, 0.6667, 0.2297], ["Si", 0.3333, 0.1667, 0.2297], ["Si", 0.5, 0.5, 0.2297], ["Si", 0.6667, 0.8333, 0.2297], ["Si", 0.5, 1.0, 0.2297], ["Si", 0.6667, 0.3333, 0.2297], ["Si", 0.8333, 0.6667, 0.2297], ["Si", 0.8333, 0.1667, 0.2297], ["C", 0.1667, 0.6667, 0.244], ["C", 0.3333, 0.0, 0.244], ["C", 0.1667, 0.1667, 0.244], ["C", 0.3333, 0.5, 0.244], ["C", 0.5, 0.8333, 0.244], ["C", 0.5, 0.3333, 0.244], ["C", 0.6667, 0.6667, 0.244], ["C", 0.8333, 0.0, 0.244], ["C", 0.6667, 0.1667, 0.244], ["C", 0.8333, 0.5, 0.244], ["C", 0.0, 0.8333, 0.244], ["C", 0.0, 0.3333, 0.244], ["H", 0.1667, 0.6667, 0.2684], ["H", 0.3333, 0.0, 0.2684], ["H", 0.1667, 0.1667, 0.2684], ["H", 0.3333, 0.5, 0.2684], ["H", 0.5, 0.8333, 0.2684], ["H", 0.5, 0.3333, 0.2684], ["H", 0.6667, 0.6667, 0.2684], ["H", 0.8333, 0.0, 0.2684], ["H", 0.6667, 0.1667, 0.2684], ["H", 0.8333, 0.5, 0.2684], ["H", 0.0, 0.8333, 0.2684], ["H", 0.0, 0.3333, 0.2684], ["O", 0.839, 0.17, 0.6625], ["Ti", 0.3121, 0.4989, 0.6911], ["O", 0.2727, 0.3597, 0.7684], ["Be", 0.0691, 0.9065, 0.6791], ["N", 0.9647, 0.1542, 0.9045], ["N", 0.6858, 0.9459, 0.8973], ["Ti", 0.0745, 0.1905, 0.8566], ["Be", 0.4987, 0.6598, 0.9492], ["N", 0.6399, 0.4908, 0.715], ["Ti", 0.4978, 0.3387, 0.691], ["Ti", 0.7756, 0.255, 0.7556], ["N", 0.9672, 0.9766, 0.9612], ["Be", 0.3363, 0.337, 0.9498], ["Be", 0.0888, 0.8884, 0.8553], ["N", 0.9799, 0.4995, 0.9613], ["O", 0.1334, 0.9344, 0.8214], ["O", 0.1155, 0.2671, 0.8163], ["Be", 0.0558, 0.5839, 0.9324], ["Ti", 0.1333, 0.9178, 0.7832], ["Ti", 0.4131, 0.2845, 0.8868], ["N", 0.1631, 0.837, 0.6643], ["O", 0.4138, 0.8398, 0.7956], ["O", 0.9348, 0.7276, 0.8584], ["Be", 0.9759, 0.0047, 0.8961], ["O", 0.891, 0.1462, 0.8436], ["Ti", 0.8269, 0.6232, 0.7418], ["O", 0.7348, 0.2348, 0.9133], ["N", 0.9975, 0.1608, 0.7137], ["O", 0.6514, 0.8216, 0.6622], ["Ti", 0.9662, 0.8074, 0.9417], ["O", 0.0661, 0.0314, 0.7687], ["Ti", 0.7799, 0.1318, 0.8824], ["O", 0.1224, 0.6337, 0.8322], ["Be", 0.4639, 0.1835, 0.7784], ["O", 0.8261, 0.6435, 0.9639], ["O", 0.8231, 0.6832, 0.6617], ["O", 0.4996, 0.659, 0.704], ["O", 0.3348, 0.1706, 0.6617], ["O", 0.1616, 0.3712, 0.8724], ["O", 0.7176, 0.4662, 0.827], ["O", 0.6429, 0.6699, 0.8628], ["O", 0.3205, 0.8263, 0.7084], ["O", 0.759, 0.2181, 0.7137], ["O", 0.3889, 0.1199, 0.9033], ["O", 0.8656, 0.4712, 0.8726], ["Ti", 0.6808, 0.6653, 0.6896], ["Ti", 0.1389, 0.4086, 0.7535], ["Be", 0.6367, 0.4537, 0.7979], ["N", 0.3366, 0.3458, 0.7106], ["Ti", 0.4806, 0.4659, 0.751], ["O", 0.6533, 0.8166, 0.9614], ["Ti", 0.3138, 0.3607, 0.812], ["O", 0.8037, 0.1385, 0.9625], ["Be", 0.6261, 0.1833, 0.6885], ["O", 0.3358, 0.1886, 0.9617], ["N", 0.515, 0.0477, 0.9602], ["O", 0.5933, 0.1492, 0.7757], ["O", 0.0174, 0.521, 0.6623], ["O", 0.4766, 0.331, 0.7888], ["O", 0.3305, 0.6612, 0.6619], ["O", 0.5099, 0.4935, 0.661], ["Be", 0.9504, 0.2542, 0.8119], ["Ti", 0.1406, 0.3676, 0.913], ["O", 0.6876, 0.564, 0.7724], ["O", 0.0212, 0.0047, 0.6617], ["Ti", 0.6339, 0.792, 0.7449], ["O", 0.8486, 0.4459, 0.7599], ["N", 0.9426, 0.2426, 0.7694], ["O", 0.4812, 0.5025, 0.9623], ["O", 0.4594, 0.661, 0.9141], ["Be", 0.3236, 0.6889, 0.9251], ["O", 0.9015, 0.3719, 0.8157], ["Ti", 0.1538, 0.174, 0.6934], ["O", 0.7577, 0.9398, 0.7696], ["Ti", 0.007, 0.5532, 0.795], ["N", 0.5034, 0.0025, 0.6659], ["N", 0.1549, 0.5596, 0.9079], ["O", 0.3723, 0.5421, 0.8215], ["Ti", 0.3096, 0.6779, 0.8161], ["N", 0.1673, 0.557, 0.7804], ["O", 0.1664, 0.0075, 0.7064], ["Be", 0.8734, 0.1879, 0.696], ["O", 0.3165, 0.3418, 0.9135], ["O", 0.076, 0.0231, 0.8705], ["O", 0.6124, 0.4052, 0.8879], ["O", 0.9988, 0.682, 0.9162], ["O", 0.1851, 0.3397, 0.9603], ["Ti", 0.7515, 0.5812, 0.8615], ["O", 0.3531, 0.6713, 0.9616], ["Be", 0.4559, 0.9835, 0.7807], ["Ti", 0.9336, 0.069, 0.7536], ["O", 0.692, 0.2211, 0.8584], ["O", 0.9982, 0.7175, 0.7759], ["O", 0.6469, 0.3111, 0.6636], ["O", 0.8785, 0.8587, 0.9121], ["Ti", 0.8196, 0.9911, 0.9379], ["O", 0.9861, 0.6535, 0.7148], ["Ti", 0.123, 0.6514, 0.6931], ["O", 0.3337, 0.2728, 0.8484], ["O", 0.3364, 0.0266, 0.774], ["O", 0.6884, 0.3393, 0.9638], ["O", 0.4087, 0.7774, 0.8585], ["N", 0.7878, 0.7692, 0.7241], ["Ti", 0.3573, 0.002, 0.9372], ["O", 0.1822, 0.3337, 0.6622], ["O", 0.1692, 0.8669, 0.961], ["N", 0.4858, 0.6261, 0.7618], ["O", 0.358, 0.8498, 0.9149], ["O", 0.1915, 0.8359, 0.8717], ["N", 0.1763, 0.5098, 0.7146], ["Be", 0.7909, 0.3641, 0.84], ["Ti", 0.5002, 0.8401, 0.6882], ["Be", 0.683, 0.1923, 0.9473], ["O", 0.4868, 0.1697, 0.7084], ["Be", 0.8274, 0.4887, 0.9575], ["O", 0.5991, 0.9217, 0.7214], ["Ti", 0.33, 0.9872, 0.6912], ["Be", 0.711, 0.3243, 0.8878], ["Ti", 0.0572, 0.6353, 0.8765], ["Ti", 0.5544, 0.7638, 0.8807], ["Be", 0.3342, 0.8434, 0.8797]]}, "structure_after_r2scan": {"lattice_angstrom": [[9.228, 5.328, 0.0], [-9.228, 5.328, 0.0], [0.0, 0.0, 43.853]], "sites_fractional": [["Si", 0.0028, 0.5012, 0.6256], ["Si", 0.167, 0.8314, 0.6253], ["Si", 0.0026, 0.9984, 0.6244], ["Si", 0.168, 0.3311, 0.6245], ["Si", 0.3329, 0.6645, 0.6241], ["Si", 0.334, 0.1652, 0.6243], ["Si", 0.5023, 0.497, 0.6234], ["Si", 0.6657, 0.8308, 0.6246], ["Si", 0.5022, 0.0005, 0.626], ["Si", 0.6657, 0.3279, 0.6259], ["Si", 0.8328, 0.6671, 0.6245], ["Si", 0.8355, 0.1656, 0.6261], ["C", 0.168, 0.6661, 0.6103], ["C", 0.3346, 0.9989, 0.6109], ["C", 0.1674, 0.1657, 0.6102], ["C", 0.3347, 0.4984, 0.6106], ["C", 0.4999, 0.8326, 0.6109], ["C", 0.5014, 0.3308, 0.6102], ["C", 0.6663, 0.6656, 0.6099], ["C", 0.8344, 0.9981, 0.6115], ["C", 0.6689, 0.165, 0.611], ["C", 0.8328, 0.498, 0.6121], ["C", 0.0006, 0.8315, 0.6103], ["C", 0.0017, 0.3333, 0.6114], ["Si", 0.1668, 0.6668, 0.5675], ["Si", 0.3337, 0.9997, 0.5678], ["Si", 0.1667, 0.1664, 0.5673], ["Si", 0.3333, 0.4997, 0.5674], ["Si", 0.4998, 0.8335, 0.5676], ["Si", 0.5004, 0.3326, 0.5674], ["Si", 0.6666, 0.6666, 0.5672], ["Si", 0.8334, 0.9996, 0.5679], ["Si", 0.6668, 0.1663, 0.5679], ["Si", 0.833, 0.4993, 0.5682], ["Si", 0.0001, 0.8329, 0.5675], ["Si", 0.0001, 0.3333, 0.568], ["C", 0.1667, 0.5, 0.5533], ["C", 0.3333, 0.8333, 0.5533], ["C", 0.1667, 1.0, 0.5533], ["C", 0.3333, 0.3333, 0.5533], ["C", 0.5, 0.6667, 0.5533], ["C", 0.5, 0.1667, 0.5533], ["C", 0.6667, 0.5, 0.5533], ["C", 0.8333, 0.8333, 0.5533], ["C", 0.6667, 1.0, 0.5533], ["C", 0.8333, 0.3333, 0.5533], ["C", 0.0, 0.6667, 0.5533], ["C", 0.0, 0.1667, 0.5533], ["Si", 0.1667, 0.5, 0.5101], ["Si", 0.3333, 0.8333, 0.5101], ["Si", 0.1667, 1.0, 0.5101], ["Si", 0.3333, 0.3333, 0.5101], ["Si", 0.5, 0.6667, 0.5101], ["Si", 0.5, 0.1667, 0.5101], ["Si", 0.6667, 0.5, 0.5101], ["Si", 0.8333, 0.8333, 0.5101], ["Si", 0.6667, 1.0, 0.5101], ["Si", 0.8333, 0.3333, 0.5101], ["Si", 0.0, 0.6667, 0.5101], ["Si", 0.0, 0.1667, 0.5101], ["C", 0.1667, 0.6667, 0.4957], ["C", 0.3333, 0.0, 0.4957], ["C", 0.1667, 0.1667, 0.4957], ["C", 0.3333, 0.5, 0.4957], ["C", 0.5, 0.8333, 0.4957], ["C", 0.5, 0.3333, 0.4957], ["C", 0.6667, 0.6667, 0.4957], ["C", 0.8333, 0.0, 0.4957], ["C", 0.6667, 0.1667, 0.4957], ["C", 0.8333, 0.5, 0.4957], ["C", 0.0, 0.8333, 0.4957], ["C", 0.0, 0.3333, 0.4957], ["Si", 0.1667, 0.6667, 0.4527], ["Si", 0.3333, 0.0, 0.4527], ["Si", 0.1667, 0.1667, 0.4527], ["Si", 0.3333, 0.5, 0.4527], ["Si", 0.5, 0.8333, 0.4527], ["Si", 0.5, 0.3333, 0.4527], ["Si", 0.6667, 0.6667, 0.4527], ["Si", 0.8333, 0.0, 0.4527], ["Si", 0.6667, 0.1667, 0.4527], ["Si", 0.8333, 0.5, 0.4527], ["Si", 0.0, 0.8333, 0.4527], ["Si", 0.0, 0.3333, 0.4527], ["C", 1.0, 0.5, 0.4384], ["C", 0.1667, 0.8333, 0.4384], ["C", 0.0, 0.0, 0.4384], ["C", 0.1667, 0.3333, 0.4384], ["C", 0.3333, 0.6667, 0.4384], ["C", 0.3333, 0.1667, 0.4384], ["C", 0.5, 0.5, 0.4384], ["C", 0.6667, 0.8333, 0.4384], ["C", 0.5, 1.0, 0.4384], ["C", 0.6667, 0.3333, 0.4384], ["C", 0.8333, 0.6667, 0.4384], ["C", 0.8333, 0.1667, 0.4384], ["Si", 1.0, 0.5, 0.3952], ["Si", 0.1667, 0.8333, 0.3952], ["Si", 0.0, 0.0, 0.3952], ["Si", 0.1667, 0.3333, 0.3952], ["Si", 0.3333, 0.6667, 0.3952], ["Si", 0.3333, 0.1667, 0.3952], ["Si", 0.5, 0.5, 0.3952], ["Si", 0.6667, 0.8333, 0.3952], ["Si", 0.5, 1.0, 0.3952], ["Si", 0.6667, 0.3333, 0.3952], ["Si", 0.8333, 0.6667, 0.3952], ["Si", 0.8333, 0.1667, 0.3952], ["C", 0.1667, 0.6667, 0.3809], ["C", 0.3333, 0.0, 0.3809], ["C", 0.1667, 0.1667, 0.3809], ["C", 0.3333, 0.5, 0.3809], ["C", 0.5, 0.8333, 0.3809], ["C", 0.5, 0.3333, 0.3809], ["C", 0.6667, 0.6667, 0.3809], ["C", 0.8333, 0.0, 0.3809], ["C", 0.6667, 0.1667, 0.3809], ["C", 0.8333, 0.5, 0.3809], ["C", 0.0, 0.8333, 0.3809], ["C", 0.0, 0.3333, 0.3809], ["H", 0.1667, 0.6667, 0.3565], ["H", 0.3333, 0.0, 0.3565], ["H", 0.1667, 0.1667, 0.3565], ["H", 0.3333, 0.5, 0.3565], ["H", 0.5, 0.8333, 0.3565], ["H", 0.5, 0.3333, 0.3565], ["H", 0.6667, 0.6667, 0.3565], ["H", 0.8333, 0.0, 0.3565], ["H", 0.6667, 0.1667, 0.3565], ["H", 0.8333, 0.5, 0.3565], ["H", 0.0, 0.8333, 0.3565], ["H", 0.0, 0.3333, 0.3565], ["Si", 0.9997, 0.5007, 0.9989], ["Si", 0.1676, 0.8391, 0.9996], ["Si", 0.9958, 0.9995, 0.0001], ["Si", 0.1665, 0.3351, 0.9984], ["Si", 0.3341, 0.6688, 0.9992], ["Si", 0.3323, 0.1702, 0.9992], ["Si", 0.4968, 0.5003, 0.0003], ["Si", 0.6635, 0.8322, 0.9998], ["Si", 0.5023, 0.0079, 0.9991], ["Si", 0.6662, 0.3329, 0.0016], ["Si", 0.8296, 0.6637, 0.0025], ["Si", 0.8298, 0.1642, 0.0006], ["C", 0.1678, 0.6702, 0.0129], ["C", 0.3332, 0.0034, 0.0138], ["C", 0.1645, 0.1673, 0.0135], ["C", 0.331, 0.5011, 0.0145], ["C", 0.4996, 0.837, 0.0135], ["C", 0.4994, 0.3348, 0.0141], ["C", 0.6641, 0.6666, 0.0144], ["C", 0.8299, 0.9985, 0.0146], ["C", 0.6674, 0.1684, 0.0154], ["C", 0.8323, 0.4996, 0.0157], ["C", 0.9986, 0.8328, 0.0142], ["C", 0.9993, 0.3324, 0.013], ["Si", 0.1672, 0.6674, 0.0567], ["Si", 0.3333, 0.0005, 0.0571], ["Si", 0.1661, 0.1669, 0.0569], ["Si", 0.3324, 0.4999, 0.0572], ["Si", 0.4999, 0.8343, 0.0569], ["Si", 0.4997, 0.3335, 0.0573], ["Si", 0.6657, 0.6664, 0.0576], ["Si", 0.8325, 0.9996, 0.0575], ["Si", 0.6668, 0.1666, 0.0578], ["Si", 0.8332, 0.4996, 0.058], ["Si", 0.0002, 0.8332, 0.0575], ["Si", 0.0002, 0.333, 0.0568], ["C", 0.1667, 0.5, 0.0716], ["C", 0.3333, 0.8333, 0.0716], ["C", 0.1667, 1.0, 0.0716], ["C", 0.3333, 0.3333, 0.0716], ["C", 0.5, 0.6667, 0.0716], ["C", 0.5, 0.1667, 0.0716], ["C", 0.6667, 0.5, 0.0716], ["C", 0.8333, 0.8333, 0.0716], ["C", 0.6667, 1.0, 0.0716], ["C", 0.8333, 0.3333, 0.0716], ["C", 0.0, 0.6667, 0.0716], ["C", 0.0, 0.1667, 0.0716], ["Si", 0.1667, 0.5, 0.1148], ["Si", 0.3333, 0.8333, 0.1148], ["Si", 0.1667, 1.0, 0.1148], ["Si", 0.3333, 0.3333, 0.1148], ["Si", 0.5, 0.6667, 0.1148], ["Si", 0.5, 0.1667, 0.1148], ["Si", 0.6667, 0.5, 0.1148], ["Si", 0.8333, 0.8333, 0.1148], ["Si", 0.6667, 1.0, 0.1148], ["Si", 0.8333, 0.3333, 0.1148], ["Si", 0.0, 0.6667, 0.1148], ["Si", 0.0, 0.1667, 0.1148], ["C", 0.1667, 0.6667, 0.1292], ["C", 0.3333, 0.0, 0.1292], ["C", 0.1667, 0.1667, 0.1292], ["C", 0.3333, 0.5, 0.1292], ["C", 0.5, 0.8333, 0.1292], ["C", 0.5, 0.3333, 0.1292], ["C", 0.6667, 0.6667, 0.1292], ["C", 0.8333, 0.0, 0.1292], ["C", 0.6667, 0.1667, 0.1292], ["C", 0.8333, 0.5, 0.1292], ["C", 0.0, 0.8333, 0.1292], ["C", 0.0, 0.3333, 0.1292], ["Si", 0.1667, 0.6667, 0.1723], ["Si", 0.3333, 0.0, 0.1723], ["Si", 0.1667, 0.1667, 0.1723], ["Si", 0.3333, 0.5, 0.1723], ["Si", 0.5, 0.8333, 0.1723], ["Si", 0.5, 0.3333, 0.1723], ["Si", 0.6667, 0.6667, 0.1723], ["Si", 0.8333, 0.0, 0.1723], ["Si", 0.6667, 0.1667, 0.1723], ["Si", 0.8333, 0.5, 0.1723], ["Si", 0.0, 0.8333, 0.1723], ["Si", 0.0, 0.3333, 0.1723], ["C", 1.0, 0.5, 0.1865], ["C", 0.1667, 0.8333, 0.1865], ["C", 0.0, 0.0, 0.1865], ["C", 0.1667, 0.3333, 0.1865], ["C", 0.3333, 0.6667, 0.1865], ["C", 0.3333, 0.1667, 0.1865], ["C", 0.5, 0.5, 0.1865], ["C", 0.6667, 0.8333, 0.1865], ["C", 0.5, 1.0, 0.1865], ["C", 0.6667, 0.3333, 0.1865], ["C", 0.8333, 0.6667, 0.1865], ["C", 0.8333, 0.1667, 0.1865], ["Si", 1.0, 0.5, 0.2297], ["Si", 0.1667, 0.8333, 0.2297], ["Si", 0.0, 0.0, 0.2297], ["Si", 0.1667, 0.3333, 0.2297], ["Si", 0.3333, 0.6667, 0.2297], ["Si", 0.3333, 0.1667, 0.2297], ["Si", 0.5, 0.5, 0.2297], ["Si", 0.6667, 0.8333, 0.2297], ["Si", 0.5, 1.0, 0.2297], ["Si", 0.6667, 0.3333, 0.2297], ["Si", 0.8333, 0.6667, 0.2297], ["Si", 0.8333, 0.1667, 0.2297], ["C", 0.1667, 0.6667, 0.244], ["C", 0.3333, 0.0, 0.244], ["C", 0.1667, 0.1667, 0.244], ["C", 0.3333, 0.5, 0.244], ["C", 0.5, 0.8333, 0.244], ["C", 0.5, 0.3333, 0.244], ["C", 0.6667, 0.6667, 0.244], ["C", 0.8333, 0.0, 0.244], ["C", 0.6667, 0.1667, 0.244], ["C", 0.8333, 0.5, 0.244], ["C", 0.0, 0.8333, 0.244], ["C", 0.0, 0.3333, 0.244], ["H", 0.1667, 0.6667, 0.2684], ["H", 0.3333, 0.0, 0.2684], ["H", 0.1667, 0.1667, 0.2684], ["H", 0.3333, 0.5, 0.2684], ["H", 0.5, 0.8333, 0.2684], ["H", 0.5, 0.3333, 0.2684], ["H", 0.6667, 0.6667, 0.2684], ["H", 0.8333, 0.0, 0.2684], ["H", 0.6667, 0.1667, 0.2684], ["H", 0.8333, 0.5, 0.2684], ["H", 0.0, 0.8333, 0.2684], ["H", 0.0, 0.3333, 0.2684], ["O", 0.8365, 0.1654, 0.6625], ["Ti", 0.3144, 0.4936, 0.6909], ["O", 0.2839, 0.37, 0.7684], ["Be", 0.0712, 0.9034, 0.6792], ["N", 0.9626, 0.1536, 0.9069], ["N", 0.6894, 0.9472, 0.8979], ["Ti", 0.0844, 0.1922, 0.8557], ["Be", 0.5003, 0.6596, 0.9497], ["N", 0.6442, 0.4869, 0.714], ["Ti", 0.4983, 0.3338, 0.6904], ["Ti", 0.7862, 0.2594, 0.7556], ["N", 0.9677, 0.9749, 0.9614], ["Be", 0.338, 0.3366, 0.95], ["Be", 0.0959, 0.8936, 0.8566], ["N", 0.9801, 0.5003, 0.9614], ["O", 0.1423, 0.9491, 0.8233], ["O", 0.1241, 0.2724, 0.8161], ["Be", 0.0576, 0.5838, 0.9327], ["Ti", 0.1447, 0.9238, 0.7852], ["Ti", 0.4167, 0.2857, 0.8872], ["N", 0.1641, 0.8334, 0.6646], ["O", 0.4275, 0.8452, 0.7977], ["O", 0.942, 0.7303, 0.8589], ["Be", 0.9759, 0.0072, 0.8965], ["O", 0.8993, 0.1485, 0.8439], ["Ti", 0.8174, 0.6086, 0.738], ["O", 0.7365, 0.2349, 0.9135], ["N", 0.9945, 0.1514, 0.713], ["O", 0.649, 0.8159, 0.6622], ["Ti", 0.9667, 0.8082, 0.9414], ["O", 0.0801, 0.0374, 0.7684], ["Ti", 0.7854, 0.1339, 0.8826], ["O", 0.1318, 0.6338, 0.8337], ["Be", 0.4743, 0.1876, 0.779], ["O", 0.8268, 0.6444, 0.964], ["O", 0.8234, 0.6807, 0.6616], ["O", 0.4999, 0.6526, 0.7053], ["O", 0.3353, 0.1667, 0.662], ["O", 0.1613, 0.3665, 0.8735], ["O", 0.7246, 0.469, 0.827], ["O", 0.649, 0.6697, 0.8641], ["O", 0.3234, 0.825, 0.7084], ["O", 0.7631, 0.2184, 0.7139], ["O", 0.3955, 0.1221, 0.9035], ["O", 0.8703, 0.4726, 0.873], ["Ti", 0.6796, 0.6668, 0.6879], ["Ti", 0.1491, 0.4191, 0.7544], ["Be", 0.6454, 0.4556, 0.7974], ["N", 0.3374, 0.3407, 0.7103], ["Ti", 0.4879, 0.4752, 0.7508], ["O", 0.6531, 0.8159, 0.9617], ["Ti", 0.3234, 0.3643, 0.8118], ["O", 0.8031, 0.1377, 0.9629], ["Be", 0.6283, 0.1801, 0.6879], ["O", 0.3362, 0.188, 0.9619], ["N", 0.5161, 0.0496, 0.9607], ["O", 0.6052, 0.1547, 0.7766], ["O", 0.0178, 0.5179, 0.6627], ["O", 0.4843, 0.334, 0.789], ["O", 0.3313, 0.6586, 0.6622], ["O", 0.5083, 0.4911, 0.6612], ["Be", 0.9582, 0.2583, 0.8121], ["Ti", 0.1415, 0.3669, 0.9143], ["O", 0.6969, 0.5616, 0.7715], ["O", 0.0231, 0.0013, 0.6618], ["Ti", 0.644, 0.7982, 0.744], ["O", 0.8597, 0.4495, 0.7603], ["N", 0.9541, 0.2492, 0.7695], ["O", 0.4817, 0.5019, 0.9627], ["O", 0.4634, 0.6631, 0.9147], ["Be", 0.3267, 0.6897, 0.9258], ["O", 0.9083, 0.3742, 0.8162], ["Ti", 0.1532, 0.1693, 0.6928], ["O", 0.7694, 0.9456, 0.7686], ["Ti", 0.0164, 0.5593, 0.796], ["N", 0.5054, 0.0006, 0.666], ["N", 0.1575, 0.5582, 0.9087], ["O", 0.3828, 0.5441, 0.8228], ["Ti", 0.3192, 0.6801, 0.817], ["N", 0.1797, 0.5653, 0.7817], ["O", 0.1688, 0.005, 0.7065], ["Be", 0.872, 0.1824, 0.6958], ["O", 0.3196, 0.3417, 0.914], ["O", 0.083, 0.0273, 0.8725], ["O", 0.6159, 0.405, 0.8879], ["O", 0.0035, 0.683, 0.9167], ["O", 0.1862, 0.3393, 0.9606], ["Ti", 0.7579, 0.5824, 0.8618], ["O", 0.3541, 0.6704, 0.9621], ["Be", 0.4681, 0.9891, 0.7828], ["Ti", 0.9468, 0.0751, 0.7538], ["O", 0.698, 0.2232, 0.8584], ["O", 0.02, 0.7258, 0.7801], ["O", 0.6465, 0.308, 0.6634], ["O", 0.8801, 0.86, 0.9122], ["Ti", 0.8217, 0.9941, 0.9382], ["O", 0.9931, 0.6525, 0.7159], ["Ti", 0.1256, 0.65, 0.6926], ["O", 0.334, 0.2733, 0.849], ["O", 0.3479, 0.0302, 0.7764], ["O", 0.6899, 0.3403, 0.9639], ["O", 0.413, 0.7787, 0.8599], ["N", 0.7893, 0.7652, 0.7225], ["Ti", 0.3595, 0.0036, 0.9377], ["O", 0.1812, 0.3294, 0.6624], ["O", 0.1707, 0.8687, 0.9614], ["N", 0.5027, 0.6356, 0.7635], ["O", 0.3587, 0.8492, 0.916], ["O", 0.1973, 0.839, 0.8724], ["N", 0.1817, 0.5086, 0.7151], ["Be", 0.7964, 0.366, 0.84], ["Ti", 0.498, 0.8367, 0.6878], ["Be", 0.6844, 0.1938, 0.9474], ["O", 0.4893, 0.1668, 0.7084], ["Be", 0.8281, 0.4901, 0.9577], ["O", 0.601, 0.9201, 0.7207], ["Ti", 0.3317, 0.9858, 0.6912], ["Be", 0.7131, 0.323, 0.8876], ["Ti", 0.0618, 0.6384, 0.8766], ["Ti", 0.5585, 0.7639, 0.8813], ["Be", 0.3394, 0.846, 0.8808]]}, "definitions": "The barrier for holes is the channel's valence edge less the insulator's, and that for electrons is the insulator's conduction edge less the channel's. By our own rule, the glass's valence edge passes over one filled level for every 20 anions, which in oxides usually puts it 0.2 to 0.7 eV under the highest, and with nitrogen can put it further. Its conduction edge passes over up to as many empty levels that are spread over fewer than ten atoms.", "run_times": ["r²SCAN and HSE06 on the channel's crystal (8 atoms): 8 s on 16 vCPUs (Intel Xeon).", "melt, quench and vibrations of the glass with PET-MAD, 6 runs (118 atoms): 3,501 to 4,304 s each on 4 vCPUs (AMD EPYC).", "r²SCAN relaxation of the glass in the DFT code, 6 runs (118 atoms): 172 to 465 s each on 16 vCPUs (AMD EPYC, Intel Xeon).", "levels of the glass in the DFT code, once with HSE06 and twice with dielectric-dependent PBE0, 6 runs (118 atoms): 264 to 665 s each on 16 vCPUs (AMD EPYC, Intel Xeon).", "melt and quench of the insulator on the channel with PET-MAD, 10 runs (289 atoms): 731 to 1,767 s each on 16 vCPUs (AMD EPYC, Intel Xeon).", "r²SCAN relaxation of the stack in the DFT code, 10 runs (385 atoms): 224 to 395 s each on 16 vCPUs (Intel Xeon)."]}